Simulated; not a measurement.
{"formula": "NiPtCl6", "space_group": "P-31c", "property": "band gap", "method": {"name": "HSE06, without phonons or spin–orbit coupling, but for the values that name the coupling", "program": "dft", "known_error": "In our tests on 44 magnetic insulators of 3d metals, HSE06 missed the measured gap, mostly an edge of absorption, by 0.7 eV on average, and was usually too wide."}, "notes": ["HSE06's band edges were sought on its k-mesh, at points where the ground state's bands lie at or near their edges, and where its own levels pointed to a narrower gap. So a place that symmetry doesn't fix is usually taken from those bands, and is only rough.", "Excitations within a partly filled d shell can absorb light far below this gap.", "That is with the moments along c, and is only an estimate, since a magnet's band edges may be other states in the two methods.", "Coordinates of k are in the reciprocal axes of the conventional cell.", "The remaining notes are on the crystal's structure and ground state.", "r²SCAN+U+rVV10 can choose the wrong magnetic order, or give one to a crystal that really has none."], "structure": {"cell": {"a": 6.008, "c": 11.333}, "sites": [["Ni", "2a", 0, 0, 0.25], ["Pt", "2c", "1/3", "2/3", 0.25], ["Cl", "12i", 0.0217, 0.3425, 0.1323]], "relaxed_in": "r²SCAN+U+rVV10 (U = 2.4 eV on Ni)", "starting_structure": "a guess, made by putting other elements into another crystal's structure, and relaxing or resizing it with learned potentials"}, "values": {"band_gap_eV": 3.29, "gap_type": "indirect, but nearly direct", "valence_top_at": "near k = (0.25, 0.25, 0.5)", "conduction_bottom_at": "near k = (0.39, −0.19, 0.34)", "least_direct_gap_eV": 3.3, "least_direct_gap_at": "near k = (0.45, −0.21, 0.37)", "band_gap_with_spin_orbit_eV": 3.28, "sizes_of_the_largest_moments_within_atomic_spheres_μB": {"Ni": 1.69}}, "ground_state": {"method": "r²SCAN+U+rVV10", "program": "dft", "energy_above_hull_meV_per_atom": 0, "band_gap_eV": 2.23, "band_gap_with_spin_orbit_eV": 2.22, "magnetic_order": "antiferromagnetic"}, "notes_on_the_results": {"notes": ["At their nearest, the two edges' k-points lie 0.15 Å⁻¹ apart.", "The gap with spin–orbit coupling is HSE06's, less the 0.01 eV that the coupling takes from the gap in r²SCAN+U+rVV10 on this structure."]}, "run_times": {"this_property": ["HSE06 single point with band energies (16 atoms, 32 k-points, bands at 4 k-points, spin-polarised): 92 s on 16 vCPUs (AMD EPYC)."]}}